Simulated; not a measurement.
{"formula": "RhAsS", "space_group": "P2_13", "property": "relaxed structure and formation energy", "method": {"name": "r²SCAN", "program": "dft", "known_error": "On compounds other than oxides and halides in our tests, it missed measured formation enthalpies by 0.06 eV per atom and volumes by 1.6% on average. Its competing phases and elements may have used any of our builds. Put on one zero, their energies agreed within 0.13 meV per atom in nine of ten, but about one magnetic run in fifty ended in another state."}, "notes": ["A learned potential took the relaxation's first steps, and DFT finished it. No distortion of lower symmetry was looked for, except any that an order of spins or orbitals brings, so the crystal may be unstable against one.", "The hull is built from a list of measured and predicted phases of these elements, in the same method. Most of those were relaxed by a learned potential and then loosely by DFT, which in a few left the potential's cell as it was.", "In our tests the cohesive energies of 22 transition metals missed by 0.4 eV per atom on average, and a compound carries its elements' errors in proportion.", "The formation energy is relative to fcc Rh, black As (not its usual form) and orthorhombic S₈.", "The relaxed crystal is itself among the listed phases, one from the Materials Project.", "The gap in r²SCAN is typically 20 to 30% too narrow, by our tests."], "structure": {"cell": {"a": 5.808}, "sites": [["Rh", "4a", 0.2526, 0.2526, 0.2526], ["As", "4a", 0.6347, 0.6347, 0.6347], ["S", "4a", 0.8628, 0.8628, 0.8628]], "relaxed_in": "r²SCAN", "before_relaxation": {"source": "a calculated one from the Materials Project", "space_group": "P2_13", "cell": {"a": 5.806}, "sites": [["Rh", "4a", 0.2524, 0.2524, 0.2524], ["As", "4a", 0.6347, 0.6347, 0.6347], ["S", "4a", 0.863, 0.863, 0.863]]}}, "values": {"formation_energy_eV_per_atom": -0.737, "energy_above_hull_meV_per_atom": 7, "cohesive_energy_eV_per_atom": 4.49, "band_gap_eV": 1.42, "gap_is_direct": false, "least_direct_gap_eV": 1.75, "density_g_per_cm3": 7.12, "volume_Å3_per_atom": 16.33, "magnetic_order": "none", "dimensions_of_bonding": 3, "is_polar": false, "nearest_neighbours_Å": {"As–S": 2.29, "Rh–S": 2.42}, "neighbours": {"Rh": "3 S at 2.42 Å and 3 As at 2.44 Å [RhS₃As₃ octahedron, angles 85 to 95°]", "As": "1 S at 2.29 Å and 3 Rh at 2.44 Å", "S": "1 As at 2.29 Å and 3 Rh at 2.42 Å"}, "lowest_mixture_of_other_formulas": [{"formula": "RhAs2", "space_group": "P2_1/c", "share_of_atoms": 0.5, "formation_energy_eV_per_atom": -0.568, "structure_is_from": "the Materials Project"}, {"formula": "RhS2", "space_group": "Pnma", "share_of_atoms": 0.5, "formation_energy_eV_per_atom": -0.568, "structure_is_by_analogy": true}], "energy_above_that_mixture_meV_per_atom": -169}, "measured": ["Measured on RhAsS (phase not stated): band gap 1.2 eV.", "Measured on RhAsS (pyrite-type derivative): density 7.22 g/cm³ (298 K, X-ray density).", "Measured on RhAsS (pyrite type, Pa-3): density 7.22 g/cm³ (298 K, X-ray density)."], "notes_on_the_results": {"notes": ["Through its 3 S, Rh shares corners with 6 Rh (Rh–S–Rh 115°). That count leaves out As.", "The crystal lies 7 meV per atom above another structure of this formula, one built by analogy with a form of CoAsS, in space group Pca2_1. That structure has a formation energy of −0.744 eV per atom and 16.3 Å³ per atom, and is listed with 12 atoms in its primitive cell. On its own mesh of k-points, that structure's gap is 1.4 eV in r²SCAN.", "No moments survive from a start with parallel spins.", "The band gap is indirect, from a point near k = (0.4, 0.4, 0) to a point near k = (0.45, 0.45, 0.45). The least direct gap lies at a point near k = (0.4, 0.31, 0). Here k is in the reciprocal axes of the conventional cell."]}, "run_times": {"relaxation_and_ground_state": ["r²SCAN single point, 2 runs (12 atoms): 6 s (54 k-points, spin-polarised) and 12 s (250 k-points) on 4 vCPUs.", "r²SCAN relaxation (12 atoms, 54 k-points, 4 steps): 6 s on 4 vCPUs (AMD EPYC 9R45).", "r²SCAN single point with band energies, 4 runs (12 atoms, 54 k-points): from 12 s (bands at 32 k-points) to 20 s (bands at 47 k-points) on 4 vCPUs, summing to 59 s.", "Together these used 5.5 vCPU-minutes."]}}